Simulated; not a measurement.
{"formula": "La6PuO12", "space_group": "R-3", "property": "magnetic ordering temperature, exchange couplings and magnons", "method": {"name": "r²SCAN+U (U = 1 eV on Pu) fit to collinear orders' energies, with a classical Monte Carlo", "program": "The DFT code and UppASD 6.0.2", "known_error": "Our tests had too few crystals with such spins to give its error."}, "notes": ["These values belong to the calculated collinear order, which may well not be the real one, and another order would have others.", "The couplings are from the energies of collinear orders, with the relaxed crystal held. 6 runs were made, in cells of up to 38 atoms. The k-meshes have 18 to 27 points. The order's distortion, which is averaged out of the structure, is left out of these runs too. It lowers the calculated order, so the model can understate that order's stability and its ordering temperature.", "The Curie–Weiss temperature is much rougher than an ordering temperature, and can have the wrong sign where couplings compete.", "With the same couplings, quantum spins S would have mean-field and Curie–Weiss temperatures (S + 1)/S times as large as these classical ones.", "With a U the couplings and magnons may still be too strong. Classical spins order too low, which can hide that in the temperature.", "The remaining notes are on the crystal's structure and ground state.", "r²SCAN+U can choose the wrong magnetic order, or give one to a crystal that really has none."], "caution": "Some of these results are doubtful; see the notes after them.", "structure": {"cell": {"a": 10.448, "c": 10.001}, "sites": [["La", "18f", 0.0445, 0.2538, 0.6466], ["Pu", "3a", 0, 0, 0], ["O", "18f", 0.0356, 0.2262, 0.4033], ["O", "18f", 0.0418, 0.1887, 0.8934]], "relaxed_in": "r²SCAN+U (U = 1 eV on Pu)", "starting_structure": "a calculated one from the Alexandria database"}, "values": {"curie_temperature_K": null}, "ground_state": {"method": "r²SCAN+U", "program": "dft", "energy_above_hull_meV_per_atom": 0, "magnetic_order": "ferromagnetic", "kind_of_order_is_decided_in_this_method": false}, "notes_on_the_results": {"notes": ["Because of the f moments of Pu, none of the figures below is given as a value.", "They are fitted to E = −Σ J e·e over pairs of unit vectors, so a positive J favours parallel spins. There are 2 couplings, out to 9.0 Å, which take in those of longer bonds. The fit misses the energies by 0.02 meV per spin, where those energies span 0.34 meV per spin. The spins are Pu 2.0 μB, by the orders' net moments. Spin–orbit coupling is left out, and the functional describes the f moments of Pu badly, so what follows may be far from the truth. One of the orders lies 0.32 meV per spin below the calculated order.", "The chief couplings in meV, each with the first atom's number of such neighbours: Pu–Pu −0.05 (6 at 6.89 Å), −0.04 (6 at 8.99 Å).", "All of one atom's couplings add up to: Pu −0.51 meV.", "Cooled in UppASD, the model ends in a spiral with a period of about 11 Å, 0.39 meV per spin below this order. In that state the Pu–Pu pairs at 6.89 Å that are parallel in this order have a mean cosine of −0.35, and the Pu–Pu pairs at 8.99 Å that are parallel in this order have a mean cosine of −0.75.", "In a classical Monte Carlo (UppASD) the cooled state orders at 0.66 K, against 1.00 K in mean field. That state isn't the collinear order that was calculated. The order's stiffness depends on distant couplings, which stand in for all longer ones, so the Monte Carlo's figure is rough. The Curie–Weiss temperature is −2.0 K for these classical spins.", "The remaining notes are on the crystal's structure and ground state.", "The ground state's moments on plutonium are the spins alone, without the orbital moments that spin–orbit coupling brings. The real moments on plutonium, and their order, may be quite different, or they may vanish.", "The magnetic order is undecided, since the lowest states are too close to rank with confidence.", "The gap depends on the order: in r²SCAN+U and on the same k-points, another state, with opposed spins and no net moment, has a gap that is 0.09 eV wider.", "An order of the f orbitals shifts atoms by up to 0.02 Å, which is averaged out in the structure that is given."]}, "run_times": {"this_property": ["r²SCAN+U single point, 6 runs (38 atoms, spin-polarised): from 23 s to 78 s (both of those: 18 k-points) on 16 vCPUs, summing to 4.4 min.", "UppASD, classical Heisenberg Monte Carlo temperature scan with the model's ground state (1 spin and 6 couplings per cell, supercells of some thousands of spins): 18 s on 16 vCPUs (AMD EPYC).", "Together these used 75 vCPU-minutes."]}}